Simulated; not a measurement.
{"film": "Mo", "face": "Mo(110)", "precursor": "MoO2I2", "co_reactants": ["NH3"], "about": "A calculated cycle of thermal atomic layer deposition (ALD), in growth on one face of the film itself, so it says nothing of nucleation on another material. Its values are calculated, and use a measurement only where they say so. The precursor and the process may never have been tried, and volatility wasn't calculated. * marks an adsorbed species, (g) a gas and (s) a solid. Formulas show which atoms are joined, and no multiple bonds.", "caveat": "In rev-vdW-DF2's tests of this slab with Cl, CO and an adatom, a finer k-mesh than the energies' moved an energy of adsorption by up to 0.03 eV (1.5%), a wider cell (where the site was the same) by 0.02 eV (0.8%), and more held layers by 0.02 eV (0.9%), where the percentages are of those energies' mean size.", "series": ["Thermal ALD on Mo(110) with NH3, in which the metal's precursor changes", "Thermal ALD on Mo(110) from MoO2I2, in which the co-reactant changes", "Thermal ALD from MoO2I2 and NH3, in which the film or its face changes"], "conditions": "MoO2I2 at 10 Pa for 2 s, then NH3 at 100 Pa for 10 s, each followed by 5 s in vacuum.", "method": {"slab": "The slab was cut from the crystal at rev-vdW-DF2's lattice (a = 3.149 Å), and is 6.7 Å thick, with its lowest 50% of atoms held.", "dft": "Plane-wave PAW DFT in our DFT code. Each adsorbed fragment and each step was calculated alone on a slab about 11 to 14 Å wide. Learned potentials proposed poses and paths, and rev-vdW-DF2 gave the structures and the adsorbates' harmonic vibrations. r²SCAN+rVV10, optB88-vdW and RPBE are single points on those. optB88-vdW is close kin to rev-vdW-DF2, so their agreement shows little. RPBE has no dispersion, and can leave a molecule unbound on those structures, which acts as a false barrier to its landing, so its kinetics means little for bulky precursors.", "network": "The steps were listed by rule: the loss of each ligand, the scissions of small fragments, chosen transfers of H and of ligands, and the ways to volatile products. A step outside that list may be faster. A metal complex or silane that any of our cycles doses is taken only in the pose in which it lands, even where a step makes it on the face. Some have a form that is lower by 0.2 to about 2 eV, so such a step can be far too slow.", "rates": "Harmonic transition-state theory, on the adsorbates' own modes less a saddle's lowest, with those under 50 cm⁻¹ raised to that, and ideal gases with their full entropy. There's no tunnelling, and equivalent paths count once. Diffusion and a molecule's landing in its adsorbed state are assumed to have no barrier. An atom joins or leaves a solid, with no barrier, as a bare adatom. On a flat face a lone one usually lies well above the solid, so the last ligand may leave more easily at a real step or island. A metal atom can also do so with one of the face's O, as at a kink, and in a further run with one halogen. Either can give etching, which may or may not be real. Where DFT's layers of a compound film's own elements, or of Al or Zn, gather into islands, atoms also pass straight between those and the solids, which can speed etching as well as growth, though a step's values are a lone adatom's. Other atoms first have to leave theirs.", "simulation": "Our own mean-field rate equations, with 15 sites a nm² and nothing fitted to measurements, ran from the clean face for up to 100 cycles. Residues can go on building up for thousands, so even a growth that isn't marked as still changing may later fall, or stop. By-products never return, one with a metal, Si or B but no C or H leaves no faster than its vapour pressure in that functional allows (where it isn't also a reactant, and the calculated solids and 100 Pa of O2 can make it up; RPBE's is often many powers of ten above the others', and can give false etching), and the face keeps its structure. In a cycle, residues stay on top and block the face, and a solid that their chemical potentials favour is only noted. The precursor was also run by itself, on the steps that all its cycles on this face share, and once more with its metal's carbides, nitrides, oxides and phosphides free to grow and one atomic layer of the film within reach. Any carbon of its own can also become graphite, with no barrier, in a third such run, and in no other. In those three its own O, and its N except on a nitride, are crowded as its other fragments are. No other solid has a surface of its own, so the model can miss the growth of an oxide that ends a real window. The cycles ended sooner only where they repeated exactly, or were very slow to integrate. Any others are marked as still changing if their deposit varied by over 5% plus 0.005 atoms a nm² in the last 30, unless they swing. A swing's mean can depend on the time steps. Bare foreign adatoms that are under 1e-20 a site name no solid, unless the face also holds islands of them, or bare carbon chains. A gas whose solids weren't calculated is assumed to have another halide's vapour pressure: MoOI4 takes MoOBr4's. In rev-vdW-DF2 at 300 °C, 37 pairs of one metal's like chlorides, bromides and iodides, of which at least one was under 100 Pa, differed by a mean 0.8 powers of ten (6% of the free energy of vaporisation), and Mo's and Rh's fluorides by up to 4.", "crowding": "A fragment's binding weakens as in DFT's layers of it, or of one with the same two or more atoms other than H, and steeply beyond the densest, which a small cell can make too sharp for a large ligand. Any other, and NH3, is raised by the layer's spreading pressure times its van der Waals footprint, and if it's volatile by at most its binding. Any attraction in DFT's layers is left out, unless single atoms gather into islands. A gas with a calculated vapour pressure counts as volatile above 1e-4 Pa, a sharp switch that can itself start or stop the growth. Only this cycle's own layers lend their curves, so another cycle on this face may crowd the same fragment differently. A molecule that may lie on top of the layer takes almost no room, so one that evaporates slowly can pile up past a layer. A metal complex's saddle is raised as its reactants are, and any other by the mean of its two sides. There are no hydrogen bonds between unlike species, so NH3 and H2O are hindered too much. In 5678 of our rev-vdW-DF2 calculations of a fragment or a saddle in a layer of another, made after this rule was chosen, the mean rise was 0.52 eV, and 0.80 eV by this rule, whose mean error was 0.50 eV (77% of the rises' mean size). 40% of those layers were of O, CO, Cl or F, and 75% on pure metals. A full layer can jam, since a step's products need their whole size in it, which can give a false lack of growth. Growth can be very sensitive to those sizes: making one residue 7% smaller cut one cycle's a hundredfold, and giving fragments that differ only in H their own sizes, in place of one, moved some onsets by over 200 K, in several functionals alike. The model also assumes that H crowds only H, that bare metal atoms crowd only each other, that a co-reactant's own O, N, halogen, Si, B, Al or Zn species crowd only each other (but for O beside a halide or oxide precursor), and that all the rest crowd each other. In DFT's layers those groups do crowd each other. The assumption stands in for a real layer's defects and for reactions on top of it, so the groups' amounts can add up to more than a real face holds. One further run has a single group."}, "checks_against_measurements": ["This model missed our pass mark against published processes (70% of each outcome right, and temperatures within 50 K, better than guessing their median and 75% in order). So did an earlier version, whose cases guided its changes. It ran at its own doses, on flat faces, and is fitted to no case, but wasn't built blind to any. Growth counted, self-limited or not, at any temperature that the paper tried, unless one foreign solid stayed favoured. The figures are rev-vdW-DF2's. Its new cases are too few for a pass. Of 6 processes that grew the metal, it grew it in 3, but all of those are just old cases with one more dose. In 6 that grew an oxide or a nitride, it grew no metal, but nothing else either. For 7 precursors, its temperatures of decomposition were a mean 219 K from the published ones (42% of the absolute temperature; +162 K with its sign), or 120 K (23%; +40 K) if their carbon can become graphite, against 85 K for guessing their median. Many of the published ones are only upper bounds, and one is disputed. On the old cases, which are no test of the changes, it grew the metal in 19 of the 24 that did (RPBE in 4, and rev-vdW-DF2 in 2 if every adsorbate crowds every other), and wrongly in 3 of the 11 that didn't. It was off by 78 K (16%; +58 K) in 18 lowest reported temperatures of growth, against 47 K for guessing, and by 267 K (50%; +255 K) in 8 of decomposition, or 126 K (24%; +37 K) with graphite, against 86 K. Temperatures outside 50 to 650 °C count as those ends, and without graphite 9 of the 15 precursors didn't decompose below 650 °C. Most of the processes that grew the metal burn the ligands of Ru, Rh or Ir, and none confirms the model's growth from a chloride, or of a silicide or an aluminide.", "Against the tabulated enthalpies of 26 whole reactions of 12 precursors (halides, carbonyls and RuO₄), for each molecule of precursor, the mean absolute error was 1.57 eV (47% of the mean size) in rev-vdW-DF2, 1.59 (47%) in r²SCAN+rVV10, 1.94 (57%) in optB88-vdW and 1.76 (52%) in RPBE. Every one was too far uphill in every method, so the methods' spread doesn't show this error. VASP repeated three of them in all but RPBE, and was a further 0.05 to 0.36 eV uphill (2% to 13% of the error). In rev-vdW-DF2, 93 differences between them of over 0.3 eV (5.1 on average) were 15% off, and 95% had the right sign. So rev-vdW-DF2 missed our pass mark (0.5 eV and 15%). For 3 that burn two precursors' ligands, the mean absolute error was 5.53 eV (8.9% of the mean size) in rev-vdW-DF2, 4.46 (7.1%) in r²SCAN+rVV10, 5.67 (9.1%) in optB88-vdW and 4.88 (7.8%) in RPBE. So rev-vdW-DF2 missed our pass mark (the same).", "Against 15 barriers of small molecules on Ru, Rh, Ir and NiAl, derived from measurements (three are those of functionals that match molecular beams, one of them RPBE), the mean absolute error was 0.41 eV (46% of the mean size) in rev-vdW-DF2, 0.50 (55%) in r²SCAN+rVV10, 0.35 (39%) in optB88-vdW and 0.16 (18%) in RPBE. On average rev-vdW-DF2 put the 7 from the gas 0.56 eV (77%) too low, the 5 splittings on the surface 0.29 eV (31%) too low and the 3 recombinations 0.28 eV (22%) too high. In rev-vdW-DF2, 29 differences between them of over 0.2 eV (0.87 on average) were 58% off, and 86% had the right sign. So rev-vdW-DF2 missed our pass mark (0.2 eV and 25%, with differences under 50% off and 85% right in sign). RPBE met it. Trends between faces are barely tested. No measured case had a halogen, a precursor or a large ligand, or was on Mo or a silicide.", "Against 9 binding energies of H, O and small molecules on Ru, Rh and Ir, derived from measurements, the mean absolute error was 0.33 eV (29% of the mean size) in rev-vdW-DF2, 0.49 (43%) in r²SCAN+rVV10, 0.33 (29%) in optB88-vdW and 0.29 (25%) in RPBE. In rev-vdW-DF2, all of them were too strong. RPBE's error is mostly that of NH₃ and two alkanes, which it binds too weakly or not at all. In rev-vdW-DF2, 7 differences between them of over 0.2 eV (0.61 on average) were 25% off, and 100% had the right sign. So rev-vdW-DF2 missed our pass mark (0.2 eV and 25%, with differences under 50% off and 85% right in sign). Trends between faces are barely tested. No measured case had a halogen, a precursor or a large ligand, or was on Mo or a compound."], "this_network": {"fragments": 37, "steps": {"with a saddle": 53, "with no saddle on their lowest proposed path": 3, "with an estimated top": 1, "dropped, since a fragment of theirs falls apart by itself": 4, "left out for want of a value": 2}, "layers": 9, "left_out": ["MoI* + H* → Mo* + HI*", "NH3* + I* → NH2* + HI*"]}, "how_steps_are_given": "Each functional's list is the reaction energy and the barrier (electronic, in eV), and log10 of the rate constant per second at 200, 300 and 400 °C. All are for the bare face, and count from reactants that lie apart, so crowding changes them. A rate is the constant times each reactant's coverage, and a landing's is for one site at its dose's pressure. The bonds and the prefactor are rev-vdW-DF2's, and the prefactor goes with the electronic barrier at 300 °C. The lists of fastest steps rank only scissions, chosen transfers and desorption, and not additions or most other reverse steps, which may be faster.", "cycle": {"simulation": "rev-vdW-DF2's at 400 °C", "outcome": "no growth of Mo, with solid MoO2 favoured", "route": "A closed route for one unit of film, which doesn't run at any useful rate. It's pieced together from the commonest steps in any of that simulation's cycles, with a preference for taking up a co-reactant and for ordinary by-products.", "net": {"reaction": "MoO2I2(g) + 2 NH3(g) → Mo(s) + N2(g) + 2 H2O(g) + 2 HI(g)", "electronic energy, and free energy at 200, 300 and 400 °C with each gas at 1 bar, in eV": {"rev-vdW-DF2": [2.26, 0.72, 0.46, 0.2], "r²SCAN+rVV10": [2.4, 0.86, 0.6, 0.34], "optB88-vdW": [2.46, 0.92, 0.66, 0.4], "RPBE": [2.43, 0.89, 0.63, 0.37]}, "agreement": "The functionals agree on the sign at 300 °C, where they differ by up to 0.20 eV, or 34% of its mean size.", "by_other_methods": {"about": "Enthalpy at 298 K, partly from measurement. The gases and the solid's free atoms are in each method, in Gaussians, with rev-vdW-DF2's vibrations. The atoms condense by their elements' measured enthalpies of sublimation (CRC Handbook, 2000), and a compound forms from its elements in rev-vdW-DF2. It has no spin–orbit coupling, whose lowering of a heavy atom would put deposition further downhill. No rate or simulation uses it. Against the tabulated enthalpies of 12 reductions of gaseous halides and oxides by H₂, the mean absolute error was 0.46 eV (20% of the mean size) in ωB97M-V, 0.55 (23%) in ωB97M(2) and 0.35 (15%) in CCSD(T). So ωB97M-V missed our pass mark (0.5 eV and 15%). On the 26 reactions by which the slabs' methods were checked, the mean absolute error was 0.72 eV (21% of the mean size) in ωB97M-V, 0.85 (25%) in ωB97M(2) and 0.32 (9.4%) in CCSD(T). On the 3 that burn ligands, the mean absolute error was 1.68 eV (2.7% of the mean size) in ωB97M-V, 1.68 (2.7%) in ωB97M(2) and 0.32 (2.1%) in CCSD(T) (on the 1 that gave a value). No scored case had Rh or Ir.", "enthalpy_at_25_°C_eV": {"CCSD(T)": 0.45, "ωB97M-V": -0.07, "ωB97M(2)": 1.02}}}, "doses": [{"dose": "MoO2I2", "sum": "MoO2I2(g) + 2 H* → Mo(s) + 2 HI(g) + 2 O*", "steps": [{"step": "MoO2I2(g) → MoO2I2*", "rev-vdW-DF2": [-6.28, 0.0, 3.6, 3.6, 3.5], "r²SCAN+rVV10": [-7.0, 0.0, 3.6, 3.6, 3.5], "optB88-vdW": [-6.14, 0.0, 3.6, 3.6, 3.5], "RPBE": [-4.01, 0.0, 3.6, 3.6, 3.5]}, {"step": "MoO2I2* → MoO2I* + I*", "rev-vdW-DF2": [-0.36, 0.35, 9.0, 9.6, 10.1], "r²SCAN+rVV10": [-0.3, 0.39, 8.6, 9.3, 9.8], "optB88-vdW": [-0.38, 0.29, 9.6, 10.2, 10.5], "RPBE": [-0.38, 0.33, 9.2, 9.8, 10.3], "bonds_at_the_saddle": "Mo–I 3.85 Å", "log10_prefactor": 12.7}, {"step": "MoO2I* → MoO2* + I*", "rev-vdW-DF2": [-0.18, 0.1, 11.1, 11.3, 11.4], "r²SCAN+rVV10": [-0.19, 0.12, 10.9, 11.1, 11.3], "optB88-vdW": [-0.18, 0.08, 11.4, 11.5, 11.6], "RPBE": [-0.21, 0.06, 11.5, 11.6, 11.7], "bonds_at_the_saddle": "Mo–I 4.12 Å", "log10_prefactor": 12.2}, {"step": "MoO2* → MoO* + O*", "rev-vdW-DF2": [0.02, 10.8, 11.1, 11.3], "r²SCAN+rVV10": [-0.01, 10.8, 11.1, 11.3], "optB88-vdW": [-0.01, 0.15, 11.0, 11.3, 11.5], "RPBE": [-0.07, 0.07, 11.8, 11.9, 12.0], "bonds_at_the_saddle": "Mo–O 3.15 Å", "log10_prefactor": 12.6}, {"step": "MoO* → Mo(s) + O*, as at a kink, with no saddle by assumption", "reaction_energy_eV": {"rev-vdW-DF2": -1.58, "r²SCAN+rVV10": -1.63, "optB88-vdW": -1.51, "RPBE": -1.52}}, {"step": "H* + O* → OH*", "times": "2", "rev-vdW-DF2": [1.12, 1.76, -4.9, -1.6, 0.7], "r²SCAN+rVV10": [1.17, 1.86, -5.9, -2.5, 0.0], "optB88-vdW": [1.12, 1.82, -5.4, -2.1, 0.3], "RPBE": [1.11, 1.74, -4.6, -1.4, 0.8], "bonds_at_the_saddle": "O–H 1.16 Å", "log10_prefactor": 13.9}, {"step": "OH* + I* → HI* + O*", "times": "2", "rev-vdW-DF2": [1.33, 1.43, -0.7, 1.7, 3.4], "r²SCAN+rVV10": [1.49, 1.59, -2.4, 0.3, 2.2], "optB88-vdW": [1.32, 1.44, -0.8, 1.6, 3.3], "RPBE": [1.26, 1.45, -0.9, 1.5, 3.2], "bonds_at_the_saddle": "I–H 1.75 Å, H–O 1.74 Å", "log10_prefactor": 14.3}, {"step": "HI* → HI(g)", "times": "2", "rev-vdW-DF2": [0.91, 0.91, 5.8, 7.4, 8.5], "r²SCAN+rVV10": [1.01, 1.01, 4.8, 6.6, 7.8], "optB88-vdW": [0.89, 0.89, 6.1, 7.6, 8.7], "RPBE": [0.32, 0.32, 12.2, 12.6, 12.9], "log10_prefactor": 15.4}]}, {"dose": "NH3", "sum": "2 NH3(g) + 2 O* → N2(g) + 2 H2O(g) + 2 H*", "steps": [{"step": "NH3(g) → NH3*", "times": "2", "rev-vdW-DF2": [-1.12, 0.0, 5.3, 5.2, 5.2], "r²SCAN+rVV10": [-1.21, 0.0, 5.3, 5.2, 5.2], "optB88-vdW": [-1.12, 0.0, 5.3, 5.2, 5.2], "RPBE": [-0.67, 0.0, 5.3, 5.2, 5.2]}, {"step": "NH3* + N* → NH2* + NH*", "times": "2", "rev-vdW-DF2": [-0.63, 0.58, 7.3, 8.1, 8.7], "r²SCAN+rVV10": [-0.65, 0.62, 7.0, 7.8, 8.4], "optB88-vdW": [-0.62, 0.6, 7.1, 7.9, 8.5], "RPBE": [-0.45, 0.7, 6.1, 7.1, 7.8], "bonds_at_the_saddle": "N–H 1.22 Å, N–H 1.45 Å", "log10_prefactor": 13.2}, {"step": "NH2* → NH* + H*", "times": "2", "rev-vdW-DF2": [-0.92, 0.52, 9.3, 10.0, 10.5], "r²SCAN+rVV10": [-1.03, 0.5, 9.5, 10.1, 10.6], "optB88-vdW": [-0.89, 0.59, 8.5, 9.3, 9.9], "RPBE": [-0.81, 0.62, 8.2, 9.1, 9.7], "bonds_at_the_saddle": "N–H 1.27 Å", "log10_prefactor": 14.5}, {"step": "NH* → H* + N*", "times": "4", "rev-vdW-DF2": [-0.2, 1.16, 2.6, 4.5, 5.9], "r²SCAN+rVV10": [-0.25, 1.21, 2.1, 4.1, 5.5], "optB88-vdW": [-0.2, 1.22, 2.0, 4.0, 5.4], "RPBE": [-0.2, 1.19, 2.4, 4.3, 5.7], "bonds_at_the_saddle": "N–H 1.30 Å", "log10_prefactor": 14.8}, {"step": "2 N* → N2*", "rev-vdW-DF2": [1.97, 2.59, -13.7, -8.9, -5.6], "r²SCAN+rVV10": [2.1, 2.78, -15.8, -10.7, -7.0], "optB88-vdW": [2.07, 2.63, -14.1, -9.3, -5.8], "RPBE": [2.01, 2.6, -13.8, -9.0, -5.6], "bonds_at_the_saddle": "N–N 1.82 Å", "log10_prefactor": 13.8}, {"step": "N2* → N2(g)", "rev-vdW-DF2": [1.61, 1.61, -0.6, 2.4, 4.4], "r²SCAN+rVV10": [1.8, 1.8, -2.6, 0.7, 3.0], "optB88-vdW": [1.5, 1.5, 0.6, 3.3, 5.2], "RPBE": [0.78, 0.78, 8.3, 9.7, 10.6], "log10_prefactor": 16.5}, {"step": "H* + O* → OH*", "times": "4", "values": "as above"}, {"step": "2 OH* → H2O* + O*", "times": "2", "rev-vdW-DF2": [0.32, 0.55, 8.0, 8.9, 9.5], "r²SCAN+rVV10": [0.41, 0.61, 7.4, 8.4, 9.1], "optB88-vdW": [0.34, 0.58, 7.7, 8.6, 9.2], "RPBE": [0.06, 0.52, 8.4, 9.2, 9.7], "bonds_at_the_saddle": "O–H 1.19 Å, H–O 1.23 Å", "log10_prefactor": 13.7}, {"step": "H2O* → H2O(g)", "times": "2", "rev-vdW-DF2": [0.68, 0.68, 8.4, 9.4, 10.2], "r²SCAN+rVV10": [0.79, 0.79, 7.2, 8.5, 9.3], "optB88-vdW": [0.69, 0.69, 8.3, 9.4, 10.1], "RPBE": [0.29, 0.29, 12.5, 12.9, 13.1], "log10_prefactor": 15.4}]}]}, "competing_reactions": {"fastest_steps_of_each_reactant_and_ligand": {"MoO2I2*": [{"step": "MoO2I2* → MoO2* + 2 I*, with no saddle by assumption", "note": "Many starts of MoO2I2* fell apart as they relaxed on the learned potential PET-MAD, so the simulation lets it split and rejoin with no saddle, beside any path that has one. DFT didn't test that.", "reaction_energy_eV": {"rev-vdW-DF2": -0.54, "r²SCAN+rVV10": -0.49, "optB88-vdW": -0.56, "RPBE": -0.6}}, {"step": "MoO2I2* → MoO2I* + I*", "values": "as above"}, {"step": "MoO2I2* → MoOI2* + O*", "rev-vdW-DF2": [-0.27, 0.42, 8.5, 9.2, 9.8], "r²SCAN+rVV10": [-0.24, 0.45, 8.2, 9.0, 9.6], "optB88-vdW": [-0.32, 0.4, 8.7, 9.4, 10.0], "RPBE": [-0.33, 0.38, 8.9, 9.6, 10.1], "bonds_at_the_saddle": "Mo–O 2.69 Å", "log10_prefactor": 12.9}, {"step": "MoO2I2* → MoO2I2(g)", "rev-vdW-DF2": [6.28, 6.28, -47.5, -35.9, -27.9], "r²SCAN+rVV10": [7.0, 7.0, -55.2, -42.3, -33.3], "optB88-vdW": [6.14, 6.14, -46.0, -34.7, -26.9], "RPBE": [4.01, 4.01, -23.3, -16.0, -10.9], "log10_prefactor": 19.3}], "NH3*": [{"step": "NH3* + N* → NH2* + NH*", "values": "as above"}, {"step": "NH3* → NH2* + H*", "rev-vdW-DF2": [-0.83, 0.76, 5.8, 6.9, 7.7], "r²SCAN+rVV10": [-0.9, 0.78, 5.7, 6.8, 7.6], "optB88-vdW": [-0.82, 0.82, 5.2, 6.4, 7.3], "RPBE": [-0.65, 0.92, 4.1, 5.5, 6.5], "bonds_at_the_saddle": "N–H 1.33 Å", "log10_prefactor": 13.6}, {"step": "NH3* → NH3(g)", "rev-vdW-DF2": [1.12, 1.12, 4.3, 6.2, 7.5], "r²SCAN+rVV10": [1.21, 1.21, 3.3, 5.4, 6.8], "optB88-vdW": [1.12, 1.12, 4.3, 6.2, 7.4], "RPBE": [0.67, 0.67, 9.1, 10.2, 10.8], "log10_prefactor": 16.0}]}, "the_precursor_alone": {"about": "One dose and purge of the precursor on the clean face at 400 °C, in rev-vdW-DF2's simulation.", "gases_given_off_less_taken_up_per_nm2": {"MoO2I2(g)": -11, "MoOI3(g)": 7.0, "I2(g)": 0.067, "MoOI2(g)": 0.014}, "left_on_each_nm2": {"O*": 14}, "doubt": "For its gases to leave at 400 °C, the model's crowding has to weaken their binding: MoOI3's by at least 4.2 eV. On a real face they may stay, or react in another way.", "one_of_its_routes": "MoO2I2(g) → 1/3 Mo(s) + 2/3 MoOI3(g) + 4/3 O*", "steps": [{"step": "MoO2I2(g) → MoO2I2*", "values": "as above"}, {"step": "MoO2I2* → MoOI2* + O*", "times": "2/3", "values": "as above"}, {"step": "MoO2I2* → MoO2* + 2 I*, with no saddle by assumption", "times": "1/3", "values": "as above"}, {"step": "MoOI2* + I* → MoOI3*", "times": "2/3", "rev-vdW-DF2": [0.24, 0.45, 7.8, 8.6, 9.2], "r²SCAN+rVV10": [0.24, 0.51, 7.1, 8.1, 8.7], "optB88-vdW": [0.25, 0.44, 7.9, 8.7, 9.3], "RPBE": [0.32, 0.48, 7.4, 8.3, 9.0], "bonds_at_the_saddle": "Mo–I 3.12 Å", "log10_prefactor": 12.5}, {"step": "MoOI3* → MoOI3(g)", "times": "2/3", "rev-vdW-DF2": [6.97, 6.97, -54.2, -41.4, -32.4], "r²SCAN+rVV10": [7.53, 7.53, -60.1, -46.3, -36.6], "optB88-vdW": [6.79, 6.79, -52.3, -39.8, -31.1], "RPBE": [4.58, 4.58, -28.7, -20.4, -14.5], "log10_prefactor": 19.9}, {"step": "MoO2* → MoO* + O*", "times": "1/3", "values": "as above"}, {"step": "MoO* → Mo(s) + O*, as at a kink, with no saddle by assumption", "times": "1/3", "values": "as above"}]}, "by_thermodynamics": {"about": "Each reactant's most favourable overall reaction by itself or with the film, whatever its rate, among the calculated solids and this network's gases, by rev-vdW-DF2's free energy at 300 °C.", "MoO2I2": {"reaction": "Mo(s) + MoO2I2(g) → MoI2(s) + MoO2(s)", "electronic energy, and free energy at 200, 300 and 400 °C with each gas at 1 bar, in eV": {"rev-vdW-DF2": [-2.69, -1.48, -1.24, -1.01], "r²SCAN+rVV10": [-3.13, -1.92, -1.68, -1.45], "optB88-vdW": [-2.95, -1.74, -1.5, -1.27], "RPBE": [-0.73, 0.47, 0.71, 0.95]}, "agreement": "The functionals disagree on the sign at 300 °C, where they differ by up to 2.39 eV, or 186% of its mean size."}, "NH3": {"reaction": "2 Mo(s) + NH3(g) → Mo2N(s) + 3/2 H2(g)", "electronic energy, and free energy at 200, 300 and 400 °C with each gas at 1 bar, in eV": {"rev-vdW-DF2": [-0.29, -0.78, -0.82, -0.86], "r²SCAN+rVV10": [-0.12, -0.61, -0.64, -0.69], "optB88-vdW": [-0.35, -0.84, -0.88, -0.92], "RPBE": [0.37, -0.12, -0.16, -0.2]}, "agreement": "The functionals agree on the sign at 300 °C, where they differ by up to 0.72 eV, or 115% of its mean size."}}, "decomposition_in_the_gas": {"method": "Single points in Gaussian bases in our DFT code, on PBE0-D3(BJ) structures, for the single steps that a search with the learned potential OrbMol-v2 found likeliest. Saddles have transition-state theory's rates, and bonds that break without one a ceiling, from rejoining at every collision. The rates are for 10 Pa of the vapour in 100 Pa of N2, and are forward ones alone, so less is lost where the products rejoin. Surfaces, chains and routes of several steps aren't counted, and can be far faster. Against 5 measured rates of silanes' and aluminium alkyls' eliminations at high pressure, the rates were off by a mean factor of 18.1 in ωB97M-V, 19.8 in PBE0-D3(BJ) and 86.0 in r²SCAN-D4. As free-energy barriers, in ωB97M-V, 8 differences between them of over 0.2 eV (0.68 on average) were 29% off, and 100% had the right sign. So ωB97M-V missed our pass mark (tenfold, with differences under 50% off and 85% right in sign). No transition metal's rate was checked, nor the slowing at low pressure. These rates aren't in the simulation.", "MoO2I2": {"fastest_at_400_°C": "MoO2I2 → MoO2I + I", "log10 of a ceiling on the calculated channels' forward rate per second at 200, 300 and 400 °C": {"ωB97M-V": [-12.8, -8.4, -5.3], "PBE0-D3(BJ)": [-15.4, -10.5, -7.0], "r²SCAN-D4": [-16.6, -11.4, -7.8], "ωB97M(2)": [-16.1, -11.0, -7.5], "CCSD(T)": [-15.3, -10.3, -6.9]}}, "NH3": {"fastest_at_400_°C": "NH3 → NH2 + H", "log10 of a ceiling on the calculated channels' forward rate per second at 200, 300 and 400 °C": {"ωB97M-V": [-38.2, -29.6, -23.6], "PBE0-D3(BJ)": [-36.8, -28.6, -22.7], "r²SCAN-D4": [-36.3, -28.1, -22.3], "ωB97M(2)": [-38.4, -29.8, -23.8], "CCSD(T)": [-37.9, -29.4, -23.5]}}}}, "simulated_growth": {"about": "Simulated every 25 °C. Growth is the metal's atoms a nm² in the last cycle, and counts from 0.15. It's unlimited, as in chemical vapour deposition, if it's over 30 or if a dose of the precursor by itself still deposits over a quarter as much after 200 to 1,900 s of it, on the shared steps, which lack any traps or routes that this cycle's add. That deposit may then still be changing, by tenfold or more. What one reactant deposits otherwise is named at about that share, and etching is a net loss of the metal. Such rates assume an endless supply of gas. Self-limited growth needn't be saturated, since the cycle may clear the residues that stop a reactant by itself. A window is where growth is self-limited, the metal's share of the deposit is within 9 at.% of the film's, the precursor doesn't go on depositing with its residues, and no foreign solid is named. One is named only if it's favoured at the end of every dose (in unlimited growth, of the precursor's), among the elements and the incomplete set of compounds, nearly all binary, that were calculated. The face also has to hold over one atom a nm² of each of its foreign elements, even if only in whole ligands, so a solid may be favoured within a window too. Of several, the one that gains most for each of its atoms is named, though another may be more stable. All four functionals put every checked deposition from a halide, a carbonyl or RuO4 too far uphill, by about half of its enthalpy's mean size, so a lack of growth, or etching, may be false even where they agree.", "doubt": "In rev-vdW-DF2 MoO2I2's dose is over 10,000 times its vapour pressure at 50 to 75 °C, so it would probably just condense there. The model doesn't let it, so any growth there may be false. Near or below the simulated amounts of O*, DFT's layers rebuild the face or react, so their saturation is unsure, and a real face may go on reacting.", "rev-vdW-DF2": {"outcomes": {"50 to 375 °C": "no growth of Mo, with solid MoN favoured", "400 to 650 °C": "no growth of Mo, with solid MoO2 favoured"}, "°C": [100, 150, 200, 250, 300, 350, 400], "Mo in a cycle": [0, 0, 0.0071, 0, 0, 0, 0], "Mo from the precursor alone": [0, 0, 0, 0, 0.0086, 0, 0], "earlier_cycles_that_did_grow_where_the_last_doesn't,_if_ten_or_more": {"275 °C": 11}, "at_400_°C_where_the_cycles_give_no_growth": {"left_on_each_nm2": {"O*": 14, "N*": 8.7}}}, "r²SCAN+rVV10": {"outcomes": {"50 to 75 °C": "no growth of Mo, with solid MoO2 favoured", "100 to 400 °C": "no growth of Mo, with solid MoN favoured", "425 to 650 °C": "no growth of Mo, with solid MoO2 favoured"}, "°C": [100, 150, 200, 250, 300, 350, 400], "Mo in a cycle": [0, 0, 0, 0.0089, 0, 0, 0], "Mo from the precursor alone": [0, 0, 0, 0.027, 0, 0, 0], "still_changing_in_the_last_cycle": "275 °C", "at_400_°C_where_the_cycles_give_no_growth": {"left_on_each_nm2": {"O*": 14, "N*": 10}, "most_limiting_step": "The face is still slowly filling with O, of which the doses remove less than they bring."}}, "optB88-vdW": {"outcomes": {"50 to 375 °C": "no growth of Mo, with solid MoN favoured", "400 to 650 °C": "no growth of Mo, with solid MoO2 favoured"}, "°C": [100, 150, 200, 250, 300, 350, 400], "Mo in a cycle": [0, 0, 0.013, 0, 0, 0, 0], "Mo from the precursor alone": [0, 0, 0.012, 0.025, 0, 0, 0], "still_changing_in_the_last_cycle": "225 °C", "at_400_°C_where_the_cycles_give_no_growth": {"left_on_each_nm2": {"O*": 14, "N*": 8.1}, "most_limiting_step": "The face is still slowly filling with O, of which the doses remove less than they bring."}}, "RPBE": {"outcomes": {"50 to 650 °C": "no growth of Mo"}, "°C": [100, 150, 200, 250, 300, 350, 400], "Mo in a cycle": [0, 0, 0, 0, 0, 0, 0], "Mo from the precursor alone": [0, 0, 0, 0, 0, 0, 0], "at_400_°C_where_the_cycles_give_no_growth": {"left_on_each_nm2": {"O*": 14, "N*": 7.8}}}, "rev-vdW-DF2, if every adsorbate crowds every other": {"50 °C": "no growth of Mo, with solid MoO2 favoured", "75 to 250 °C": "no growth of Mo", "275 to 650 °C": "no growth of Mo, with solid MoO2 favoured"}, "rev-vdW-DF2, if a metal atom can join or leave the film with one halogen, as at a kink": {"50 to 375 °C": "no growth of Mo, with solid MoN favoured", "400 to 650 °C": "no growth of Mo, with solid MoO2 favoured"}}, "one_simulated_cycle": {"about": "Cycle 100 of rev-vdW-DF2's simulation at 400 °C, on each nm². Only the largest amounts are given.", "doses": [{"dose": "MoO2I2", "gases_given_off_less_taken_up": {"N2(g)": 0.18}, "left_after_its_purge": {"O*": 14, "N*": 8.3}}, {"dose": "NH3", "gases_given_off_less_taken_up": {"H2(g)": 2.5, "NH3(g)": -1.7, "N2(g)": 0.65}, "left_after_its_purge": {"O*": 14, "N*": 8.7}}]}, "simulated_window_up_to_400_°C": {"rev-vdW-DF2": "none", "r²SCAN+rVV10": "none", "optB88-vdW": "none", "RPBE": "none", "agreement": "No functional has one.", "rev-vdW-DF2, if every adsorbate crowds every other": "none", "rev-vdW-DF2, if the steps whose tops weren't found have no barrier": "none", "rev-vdW-DF2, if a metal atom can join or leave the film with one halogen, as at a kink": "none"}}